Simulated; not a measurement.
{"material": "amorphous Hf₆₇Ba₁₈La₁₅ oxide", "family": "optical oxide films and glasses", "design": {"base": "Hf", "second": "La", "second_percent": 15, "third": "Ba", "third_percent": 18, "fourth": null, "fourth_percent": 0}, "nominal_atomic_percent": {"Ba": 6.56, "Hf": 24.41, "La": 5.46, "O": 63.57}, "method": "One cell of this glass, which learned potentials quenched from the melt and DFT then relaxed. One cell's values scatter about the glass's. Springs kept the hot anions from pairing. So fast a quench leaves more disorder than a real glass has, and the composition may really crystallise or unmix. VASP then calculated the cells in r²SCAN+rVV10 at one k-point, without spin. A cell counts as relaxed if no force is over 0.15 eV/Å. A learned potential proposes how the ions follow a strain or a field, and directions in which it slides are pinned. That can leave one cell's modulus a fifth too high. The moduli are Voigt's averages, an upper bound. Neighbours are counted within 1.32 times the cation's usual distance to its three nearest anions, and their means are over the cations. The mean bond length averages each kind of bond's median. The formation energy is from the elements' crystals and molecules, whose runs had their own cutoff and k-meshes, with no correction. The electrons' responses are plain r²SCAN's. The spectrum is of independent electrons on a finer mesh, with the empty bands raised by HSE06's shift. Tauc's line is fitted where α is 30,000 to 200,000 per cm, and no gap is given where it ends well below the cells' lowest transitions. The index is at 633 nm, from ε∞ in a finite field, with that spectrum's dispersion.", "check_against_measurements": {"summary": "Against measurements on dense films and bulk glasses of oxides and oxynitrides, this method's mean error, and its root-mean-square error in a change, were: density 1% low and 5% (45 cases); Young's modulus 18% low and 21% (29 cases); index 1% high and 3% (34 cases); dielectric constant κ 3% low and 37% (76 cases); Tauc gap 13% low and 23% (31 cases, and 1 with no value). Over amorphous materials of all sorts, they were 1% high and 2% for 50 bond lengths, and 1% high and 13% for 53 coordination numbers. No formation energy or thermal conductivity was compared.", "properties": {"density": {"bar": "met", "least_change_taken_as_resolved": "12%"}, "Young's modulus": {"bar": "missed, with an error in a change of 21% (23% among films), against a bar of 11% and 64% for predicting no change", "least_change_taken_as_resolved": "26%"}, "refractive index": {"bar": "missed, with an error in a change of 4.1% among films, against a bar of 3.5% and 19% for predicting no change", "least_change_taken_as_resolved": "7%"}, "dielectric constant κ": {"bar": "missed, with an error in a change of 37% (45% among films), against a bar of 15% and 90% for predicting no change", "least_change_taken_as_resolved": "57%"}, "Tauc gap": {"bar": "missed, with an error in a change of 23%, against a bar of 9% and 39% for predicting no change", "least_change_taken_as_resolved": "26%"}, "mean bond length": {"bar": "missed, with an error in a change of 2.7% among films, against a bar of 2% and 22% for predicting no change", "least_change_taken_as_resolved": "4%"}, "mean coordination number": {"bar": "missed, with an error in a change of 13% (15% among films), against a bar of 10% and 69% for predicting no change", "least_change_taken_as_resolved": "17%"}}}, "atoms_in_the_cell": {"Ba": 6, "Hf": 24, "La": 6, "O": 63}, "density_g_per_cm3": 7.983, "youngs_modulus_gpa": 91.29, "mean_coordination": 6.444, "mean_bond_length_angstrom": 2.287, "formation_energy_ev_per_atom": -3.67, "static_dielectric_constant": 18.32, "refractive_index": 2.011, "tauc_gap_ev": 5.496, "bulk_modulus_gpa": 79.041, "shear_modulus_gpa": 34.91, "electronic_dielectric_constant": 3.936, "hse06_gap_between_levels_at_gamma_ev": 5.382, "failures": [], "structure_from_the_learned_potential": {"cubic_cell_side_angstrom": 11.315, "positions_angstrom": {"Ba": [[8.615, 5.288, 0.177], [7.531, 10.105, 3.648], [9.636, 2.306, 9.355], [0.948, 1.993, 1.502], [2.642, 2.152, 8.71], [5.991, 1.276, 6.933]], "Hf": [[8.828, 0.861, 1.196], [7.313, 6.505, 4.072], [4.925, 5.368, 5.937], [0.636, 7.808, 10.187], [8.555, 4.589, 7.064], [5.994, 4.502, 8.831], [6.983, 7.558, 7.759], [0.01, 10.893, 9.804], [4.038, 4.434, 3.023], [4.996, 9.784, 9.08], [2.858, 10.28, 0.722], [10.178, 4.462, 4.301], [8.36, 9.295, 10.621], [8.622, 10.14, 7.495], [1.843, 7.024, 4.843], [10.069, 8.339, 5.368], [4.518, 8.373, 3.919], [3.249, 6.558, 8.526], [1.841, 3.117, 5.069], [2.296, 7.0, 1.665], [4.307, 4.071, 11.262], [0.377, 5.421, 7.037], [0.854, 4.877, 11.129], [5.916, 1.131, 0.172]], "La": [[2.096, 10.081, 7.05], [5.52, 7.503, 0.439], [11.01, 9.464, 2.004], [3.817, 0.695, 3.536], [7.095, 2.784, 3.37], [10.358, 0.802, 5.197]], "O": [[10.422, 9.134, 10.838], [9.045, 3.292, 5.46], [1.416, 8.621, 0.619], [1.76, 11.311, 10.741], [10.796, 6.366, 10.824], [6.789, 0.807, 1.982], [0.883, 9.297, 8.868], [9.181, 10.959, 9.246], [5.158, 3.773, 7.116], [5.209, 2.569, 10.143], [2.742, 2.88, 3.118], [7.808, 2.114, 0.016], [8.663, 10.21, 1.221], [2.857, 8.746, 5.116], [3.335, 6.429, 3.565], [8.265, 8.399, 6.243], [0.43, 0.754, 8.299], [0.438, 7.53, 6.204], [1.695, 10.867, 2.322], [6.02, 5.174, 10.808], [10.513, 0.636, 0.14], [7.797, 7.736, 0.32], [8.947, 7.625, 3.803], [8.338, 0.331, 6.143], [7.669, 5.768, 8.574], [2.93, 6.174, 6.568], [8.569, 4.949, 3.162], [3.893, 4.794, 9.333], [6.069, 8.067, 9.509], [5.267, 6.272, 7.818], [2.322, 6.645, 10.793], [5.592, 7.333, 5.306], [7.526, 3.22, 8.152], [6.472, 10.81, 10.447], [2.151, 1.179, 5.443], [7.191, 5.655, 5.994], [2.366, 3.46, 11.069], [3.917, 11.22, 8.096], [3.549, 4.206, 5.022], [8.578, 8.414, 8.784], [4.162, 0.488, 1.053], [9.272, 1.366, 3.042], [5.13, 3.24, 1.679], [0.815, 5.156, 4.869], [3.548, 8.511, 8.262], [3.932, 5.62, 1.299], [6.518, 9.795, 7.626], [6.221, 7.662, 2.828], [1.177, 6.345, 8.638], [5.545, 1.844, 4.518], [10.289, 9.959, 4.133], [5.085, 10.201, 4.157], [4.15, 9.312, 10.839], [10.263, 4.57, 8.122], [1.322, 3.656, 6.972], [5.808, 4.898, 3.923], [10.44, 9.941, 6.656], [0.923, 7.654, 3.151], [1.165, 5.285, 1.674], [9.889, 5.78, 5.843], [10.724, 3.605, 11.306], [3.685, 8.557, 2.004], [0.046, 2.82, 4.095]]}}, "structure_relaxed_by_dft": {"cubic_cell_side_angstrom": 11.306, "positions_angstrom": {"Ba": [[8.631, 5.343, 0.142], [7.556, 10.108, 3.711], [9.565, 2.292, 9.357], [0.933, 2.057, 1.453], [2.636, 2.129, 8.694], [5.986, 1.276, 6.928]], "Hf": [[8.821, 0.854, 1.246], [7.298, 6.496, 4.075], [4.897, 5.336, 5.923], [0.682, 7.853, 10.188], [8.575, 4.624, 7.073], [5.998, 4.511, 8.812], [6.923, 7.543, 7.707], [0.005, 10.914, 9.8], [4.058, 4.398, 3.014], [4.929, 9.751, 9.005], [2.844, 10.283, 0.723], [10.157, 4.485, 4.309], [8.378, 9.368, 10.662], [8.607, 10.11, 7.513], [1.867, 6.991, 4.846], [10.087, 8.302, 5.402], [4.526, 8.363, 3.89], [3.296, 6.574, 8.56], [1.815, 3.109, 5.034], [2.305, 6.968, 1.659], [4.336, 4.026, 11.252], [0.428, 5.402, 7.053], [0.894, 4.905, 10.949], [5.92, 1.1, 0.205]], "La": [[2.029, 10.062, 6.974], [5.475, 7.508, 0.396], [11.036, 9.454, 2.052], [3.78, 0.668, 3.545], [7.098, 2.776, 3.375], [10.393, 0.811, 5.252]], "O": [[10.448, 9.168, 10.826], [9.027, 3.316, 5.471], [1.43, 8.623, 0.642], [1.75, 0.041, 10.743], [10.823, 6.429, 10.836], [6.807, 0.757, 2.001], [0.894, 9.327, 8.861], [9.176, 10.952, 9.256], [5.127, 3.75, 7.112], [5.205, 2.503, 10.141], [2.723, 2.866, 3.106], [7.798, 2.135, 0.086], [8.717, 10.18, 1.299], [2.848, 8.735, 5.072], [3.355, 6.411, 3.554], [8.275, 8.388, 6.263], [0.363, 0.796, 8.276], [0.488, 7.52, 6.24], [1.699, 10.877, 2.333], [6.032, 5.138, 10.796], [10.485, 0.658, 0.148], [7.731, 7.767, 0.257], [8.954, 7.607, 3.833], [8.344, 0.335, 6.195], [7.665, 5.792, 8.562], [2.896, 6.143, 6.598], [8.551, 4.944, 3.155], [3.918, 4.794, 9.346], [5.836, 7.943, 9.408], [5.247, 6.229, 7.764], [2.44, 6.74, 10.757], [5.582, 7.323, 5.303], [7.518, 3.243, 8.13], [6.538, 10.752, 10.498], [2.034, 1.14, 5.41], [7.2, 5.686, 6.007], [2.386, 3.464, 11.016], [3.88, 11.213, 8.036], [3.521, 4.203, 4.998], [8.433, 8.441, 8.837], [4.173, 0.467, 1.094], [9.274, 1.351, 3.086], [5.147, 3.195, 1.69], [0.824, 5.137, 4.867], [3.487, 8.532, 8.167], [3.943, 5.577, 1.297], [6.484, 9.776, 7.609], [6.218, 7.646, 2.819], [1.206, 6.239, 8.732], [5.512, 1.867, 4.516], [10.328, 9.944, 4.184], [5.097, 10.189, 4.149], [4.139, 9.383, 10.801], [10.283, 4.559, 8.133], [1.332, 3.627, 6.951], [5.814, 4.882, 3.938], [10.444, 9.899, 6.703], [0.926, 7.599, 3.154], [1.189, 5.28, 1.544], [9.915, 5.81, 5.866], [10.761, 3.645, 11.179], [3.69, 8.561, 1.983], [0.015, 2.831, 4.082]]}}, "run_times": ["melt and quench on the learned potential PET-MAD-S 1.6 (with VASP's single points, to correct its pressure), 6 runs (99 to 104 atoms): 7,677 to 9,636 s each on 4 vCPUs (AMD EPYC).", "r²SCAN+rVV10 relaxation in VASP, 6 runs (99 to 104 atoms): 394 to 2,908 s each on 16 vCPUs (AMD EPYC, Intel Xeon).", "r²SCAN response to a field in VASP, 4 runs (99 to 104 atoms): 2,392 to 5,362 s each on 16 vCPUs (AMD EPYC).", "r²SCAN+rVV10 force constants in VASP, 4 runs (99 to 104 atoms): 999 to 1,308 s each on 16 vCPUs (AMD EPYC).", "r²SCAN+rVV10 elastic constants in VASP, 6 runs (99 to 104 atoms): 1,529 to 5,395 s each on 16 vCPUs (AMD EPYC).", "HSE06 levels in VASP, 4 runs (99 to 104 atoms): 325 to 736 s each on 16 vCPUs (AMD EPYC, Intel Xeon).", "r²SCAN optical spectrum in VASP, 4 runs (99 to 104 atoms): 1,117 to 2,286 s each on 16 vCPUs (AMD EPYC)."]}